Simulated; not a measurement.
{"molecule": "TaFCl2", "what": "How dichlorofluorotantalum ionises, takes up an electron and breaks into ions, in the gas", "formula": "Cl2FTa", "about": "Each species is calculated as one molecule in vacuum, in its lowest form found. Molecules are chosen to fill series, and some have never been made.", "series": ["The ions of MFCl2, in the gas", "The ions of TaCl2X, in the gas", "The ions of TaFₙCl2, in the gas", "The ions of TaF₃₋ₙClₙ, in the gas", "The ions of TaFClₙ, in the gas", "Ions by the loss of F from MFCl2, in the gas", "Ions by the loss of X from TaCl2X, in the gas", "Ions by the loss of F from TaFₙCl2, in the gas", "Ions by the loss of F from TaF₃₋ₙClₙ, in the gas", "Ions by the loss of F from TaFClₙ, in the gas", "Ions by the loss of Cl from MFCl2, in the gas", "Ions by the loss of Cl from TaCl2X, in the gas", "Ions by the loss of Cl from TaFₙCl2, in the gas", "Ions by the loss of Cl from TaF₃₋ₙClₙ, in the gas", "Ions by the loss of Cl from TaFClₙ, in the gas"], "method": {"program": "PySCF 2.15.1, with density fitting. Our own code converges most of its orbitals, by direct minimisation, moves the atoms, and does some of its sums in a faster order.", "structures": "Relaxed in ωB97X-D3(BJ) and def2-TZVP (def2-SVP on C and H past 12 atoms), with core potentials beyond Kr, and with diffuse s and p functions for an anion. Differences of its forces gave the harmonic vibrations. Hirshfeld's charges and spins rest on spherical, spin-restricted Hartree–Fock atoms in their ground configurations, with fractional fillings.", "search": "A neutral's shapes, conformers and spins were searched with the learned potential OrbMol-v2, and then with DFT. Each ion was relaxed in its likely spins, first in def2-SVP, from the neutral's structure, from forms that the potential proposed and, with up to 8 atoms, from stretched and bent ones. It's the lowest form that any start reached, even if its bonds changed. Other isomers weren't searched for, and may lie lower.", "energies": "Differences of single points on those structures, with all electrons and scalar relativity (X2C), in x2c-TZVPPall with diffuse s, p and d functions (on H, x2c-TZVPall with a diffuse s). Each electronic state is the lowest found in ωB97X-D3(BJ), and the other methods start from it. Open shells are unrestricted, and so is a singlet where that was found to lower it. The main method is ωB97M-V, whose VV10 term is added after convergence, and B2GP-PLYP is a double hybrid. Each species has the spin that is lowest in ωB97M-V, unless all three other functionals put another lower. PBE0, and r²SCAN more so, tend to spread a hole or an extra electron too widely, which makes such ions too stable. An anion counts only if it holds its electron, in ωB97M-V and at its own structure, since the energy of one that doesn't depends on the basis.", "CCSD(T)": "On BHandHLYP's determinant of the same state, in x2c-QZVPPall with diffuse s to f functions (on H, x2c-TZVPPall with diffuse s and p). The empty orbitals are cut to the natural ones with fillings over about 10⁻⁴, and MP2 adds the rest. The valence is correlated, with the outer core of groups 1 to 12 and the filled d shell of groups 13 and 14. It isn't extrapolated to a complete basis.", "shared_terms": "Every method's value includes the same spin–orbit shift, from two-component X2C with Boettger's screening, in a split-valence basis, with 30% exact and 70% non-collinear Slater exchange, whose spin part is scaled where a transition metal's spin would otherwise change. In tests that scaling itself lowered a state by up to 0.14 eV (2% of an ionisation energy), and which states had it isn't recorded. The shift can also miss much of a degenerate level's lowering, which matters most in small radicals of heavy metals. Adiabatic values and thresholds are for 0 K, with the same unscaled zero-point energies. Vertical ones have none. An affinity is positive where the anion lies below the neutral.", "neutrals_whose_search_was_refined_in_PBE0-D3(BJ)_in_dft": ["TaCl2"]}, "checks_against_measurements": ["On 24 measured vertical ionisation energies of transition metals' compounds (d⁰ and d¹⁰ halides and oxides, metallocenes and two carbonyls), ωB97M-V is off by a mean of 0.22 eV (2.3%), which passes the limit of 5% that was set beforehand, as do its trends. It had no case like this one, so this counts as unchecked.", "On 23 measured adiabatic ionisation energies of transition metals' compounds (small oxides, carbonyls, Cp compounds and three monofluorides), ωB97M-V is off by a mean of 0.22 eV (2.9%), which passes the limit of 5% that was set beforehand, as do its trends. It had no case like this one, so this counts as unchecked.", "On 36 measured adiabatic electron affinities of transition metals' compounds (mostly oxides and carbonyls, with only two halides), ωB97M-V is off by a mean of 0.20 eV (9.8%), which passes the limit of 12% that was set beforehand, as do its trends. It had no case like this one, so this counts as unchecked.", "On 14 measured vertical detachment energies (two thirds of them of metal halides' closed-shell anions), ωB97M-V is off by a mean of 0.13 eV (2.7%), but that is too few to judge. It gave no value for 1 more. Its mean signed error is -2.0%, and its largest is 0.22 eV. Its differences between related molecules are 17% off, and 5 of the 5 that are clearly not zero have the right sign. The other methods' mean errors are PBE0-D3(BJ) 11.1% on 14, r²SCAN-D4 15.0% on 14, B2GP-PLYP-D3(BJ) 5.4% on 14, CCSD(T) 1.2% on 14.", "On 16 measured thresholds of dissociative ionisation (of halomethanes, three hydrides and three carbonyls), ωB97M-V is off by a mean of 0.25 eV (2.1%), which passes the limit of 3% that was set beforehand, as do its trends. It had no case like this one, so this counts as unchecked.", "Vertical affinities and the other thresholds have no check of their own."], "check_of_the_search": "120 of these molecules, of up to 25 atoms, were drawn at random and calculated again from other starts, with twice the search. Of 63 main-group ones, 59 kept their ionisation energies and adiabatic affinity within 0.05 eV (about 0.5% of an ionisation energy), and in 1 a value changed by over 0.2 eV or only one search found the ion. Of 57 with a transition metal, 54 kept their ionisation energies and adiabatic affinity within 0.05 eV (about 0.5% of an ionisation energy), and in none a value changed by over 0.2 eV or only one search found the ion.", "check_in_a_second_code": "Psi4 1.11 repeated ωB97M-V's single points for 56 small molecules drawn at random, from its own first guess and with no search for the electronic state. Of 99 adiabatic ionisation energies and affinities, 88 agree within 0.02 eV (about 0.2% of an ionisation energy, or 1% of an affinity), and 9 differ by over 0.1 eV. In 8 of those Psi4's total energies are the higher, as they would be if it stopped in a higher state. The median difference is 0.3 meV. ", "doubts": ["Some of these results are doubtful; see the notes after them."], "ionisation": {"vertical_ionisation_energy": {"eV": {"ωB97M-V": 7.99, "PBE0-D3(BJ)": 7.83, "r²SCAN-D4": 7.77, "B2GP-PLYP-D3(BJ)": 7.8, "CCSD(T)": 7.87}, "agreement": "They agree on its sign, and span 0.22 eV (3% of ωB97M-V's).", "of_which_eV": {"spin–orbit": 0.13}}, "adiabatic_ionisation_energy": {"eV": {"ωB97M-V": 7.87, "PBE0-D3(BJ)": 7.7, "r²SCAN-D4": 7.66, "B2GP-PLYP-D3(BJ)": 7.69, "CCSD(T)": 7.79}, "agreement": "They agree on its sign, and span 0.21 eV (3% of ωB97M-V's).", "of_which_eV": {"zero-point": 0.01, "spin–orbit": 0.12}}, "the_ion's_relaxation_from_the_neutral's_structure_in_ωB97M-V_eV": -0.12, "the_orbital_that_is_emptied_in_ωB97M-V": {"percent_on": {"Ta 5d": 67, "Ta 6s": 28}, "rms_radius_Å": 1.5, "note": "One of the two states is a broken-symmetry singlet, which can make this orbital too local.", "without_that_electron_it_is_a": "doublet"}}, "attachment": {"vertical_electron_affinity": {"eV": {"ωB97M-V": 0.95, "PBE0-D3(BJ)": 1.0, "r²SCAN-D4": 0.89, "B2GP-PLYP-D3(BJ)": 1.04, "CCSD(T)": 1.07}, "agreement": "They agree on its sign, and span 0.18 eV (19% of ωB97M-V's).", "of_which_eV": {"spin–orbit": -0.09}}, "adiabatic_electron_affinity": {"eV": {"ωB97M-V": 1.13, "PBE0-D3(BJ)": 1.13, "r²SCAN-D4": 1.06, "B2GP-PLYP-D3(BJ)": 1.2, "CCSD(T)": 1.25}, "agreement": "They agree on its sign, and span 0.19 eV (17% of ωB97M-V's).", "of_which_eV": {"zero-point": 0.02, "spin–orbit": -0.07}}, "anion's_vertical_detachment_energy": {"eV": {"ωB97M-V": 1.45, "PBE0-D3(BJ)": 1.32, "r²SCAN-D4": 1.31, "B2GP-PLYP-D3(BJ)": 1.46, "CCSD(T)": 1.53}, "agreement": "They agree on its sign, and span 0.22 eV (15% of ωB97M-V's).", "of_which_eV": {"spin–orbit": 0.03}}, "the_ion's_relaxation_from_the_neutral's_structure_in_ωB97M-V_eV": -0.14, "the_extra_electron's_orbital_in_the_relaxed_anion_in_ωB97M-V": {"percent_on": {"Ta 5d": 53, "Ta 6s": 43}, "rms_radius_Å": 1.9, "without_that_electron_it_is_a": "triplet"}}, "breaking": {"a_threshold_is": "The least energy that an electron has to bring, for two parts at rest in their lowest forms. An ion can appear later than that, since no barrier or rate of breaking is calculated, and attachment happens only at the molecule's resonances, which aren't calculated either. A negative threshold means that the step gives out energy. To break a bond into neutrals or an ion pair, an electron usually has to excite the molecule first, which can take several eV more than the energy given. Only the breaks that are listed were calculated, and another, such as one within a ligand or the loss of H2 or HX, may need less.", "breaks": [{"parts": [{"species": "TaCl2", "name": "tantalum dichloride", "spins": {"TaCl2": "quartet", "TaCl2⁺": "triplet", "TaCl2⁻": "triplet"}, "in_ωB97M-V_eV": {"adiabatic ionisation energy": 7.72, "adiabatic electron affinity": 1.7}}, {"species": "F", "name": "fluorine atom", "spins": {"F": "doublet", "F⁺": "triplet", "F⁻": "singlet"}, "in_ωB97M-V_eV": {"adiabatic ionisation energy": 17.43, "adiabatic electron affinity": 3.34}}], "thresholds": [{"bond dissociation energy at 0 K": "TaFCl2 → TaCl2 + F", "eV": {"ωB97M-V": 6.56, "PBE0-D3(BJ)": 6.24, "r²SCAN-D4": 6.48, "B2GP-PLYP-D3(BJ)": 6.43, "CCSD(T)": 6.41}, "agreement": "They agree on its sign, and span 0.32 eV (5% of ωB97M-V's).", "of_which_eV": {"zero-point": -0.06, "spin–orbit": 0.14}}, {"dissociative ionisation": "e⁻ + TaFCl2 → TaCl2⁺ + F + 2 e⁻", "eV": {"ωB97M-V": 14.28, "PBE0-D3(BJ)": 14.0, "r²SCAN-D4": 14.18, "B2GP-PLYP-D3(BJ)": 14.13, "CCSD(T)": 14.24}, "agreement": "They agree on its sign, and span 0.28 eV (2% of ωB97M-V's).", "of_which_eV": {"zero-point": -0.05, "spin–orbit": 0.03}, "dissociation_energy_of_TaFCl2⁺_into_these_in_ωB97M-V_eV": 6.41}, {"dissociative ionisation": "e⁻ + TaFCl2 → TaCl2 + F⁺ + 2 e⁻", "eV": {"ωB97M-V": 23.99, "PBE0-D3(BJ)": 23.67, "r²SCAN-D4": 24.01, "B2GP-PLYP-D3(BJ)": 23.8, "CCSD(T)": 23.74}, "agreement": "They agree on its sign, and span 0.34 eV (1% of ωB97M-V's).", "of_which_eV": {"zero-point": -0.06, "spin–orbit": 0.14}, "dissociation_energy_of_TaFCl2⁺_into_these_in_ωB97M-V_eV": 16.12}, {"dissociative attachment": "e⁻ + TaFCl2 → TaCl2⁻ + F", "eV": {"ωB97M-V": 4.86, "PBE0-D3(BJ)": 4.9, "r²SCAN-D4": 5.28, "B2GP-PLYP-D3(BJ)": 4.87, "CCSD(T)": 4.8}, "agreement": "They agree on its sign, and span 0.48 eV (10% of ωB97M-V's).", "of_which_eV": {"zero-point": -0.06, "spin–orbit": 0.08}, "dissociation_energy_of_TaFCl2⁻_into_these_in_ωB97M-V_eV": 5.99}, {"dissociative attachment": "e⁻ + TaFCl2 → TaCl2 + F⁻", "eV": {"ωB97M-V": 3.23, "PBE0-D3(BJ)": 3.02, "r²SCAN-D4": 3.2, "B2GP-PLYP-D3(BJ)": 3.07, "CCSD(T)": 3.07}, "agreement": "They agree on its sign, and span 0.21 eV (7% of ωB97M-V's).", "of_which_eV": {"zero-point": -0.06, "spin–orbit": 0.14}, "dissociation_energy_of_TaFCl2⁻_into_these_in_ωB97M-V_eV": 4.36}, {"ion pair": "e⁻ + TaFCl2 → TaCl2⁺ + F⁻ + e⁻", "eV": {"ωB97M-V": 10.94, "PBE0-D3(BJ)": 10.78, "r²SCAN-D4": 10.89, "B2GP-PLYP-D3(BJ)": 10.78, "CCSD(T)": 10.89}, "agreement": "They agree on its sign, and span 0.16 eV (1% of ωB97M-V's).", "of_which_eV": {"zero-point": -0.05, "spin–orbit": 0.03}}]}, {"parts": [{"species": "TaFCl", "name": "chlorofluorotantalum", "spins": {"TaFCl": "quartet", "TaFCl⁺": "triplet", "TaFCl⁻": "triplet"}, "in_ωB97M-V_eV": {"adiabatic ionisation energy": 7.85, "adiabatic electron affinity": 1.6}}, {"species": "Cl", "name": "chlorine atom", "spins": {"Cl": "doublet", "Cl⁺": "triplet", "Cl⁻": "singlet"}, "in_ωB97M-V_eV": {"adiabatic ionisation energy": 12.99, "adiabatic electron affinity": 3.59}}], "thresholds": [{"bond dissociation energy at 0 K": "TaFCl2 → TaFCl + Cl", "eV": {"ωB97M-V": 5.03, "PBE0-D3(BJ)": 4.8, "r²SCAN-D4": 4.95, "B2GP-PLYP-D3(BJ)": 4.91, "CCSD(T)": 4.85}, "agreement": "They agree on its sign, and span 0.23 eV (5% of ωB97M-V's).", "of_which_eV": {"zero-point": -0.05, "spin–orbit": 0.1}}, {"dissociative ionisation": "e⁻ + TaFCl2 → TaFCl⁺ + Cl + 2 e⁻", "eV": {"ωB97M-V": 12.88, "PBE0-D3(BJ)": 12.71, "r²SCAN-D4": 12.8, "B2GP-PLYP-D3(BJ)": 12.78, "CCSD(T)": 12.81}, "agreement": "They agree on its sign, and span 0.17 eV (1% of ωB97M-V's).", "of_which_eV": {"zero-point": -0.03, "spin–orbit": -0.01}, "dissociation_energy_of_TaFCl2⁺_into_these_in_ωB97M-V_eV": 5.01}, {"dissociative ionisation": "e⁻ + TaFCl2 → TaFCl + Cl⁺ + 2 e⁻", "eV": {"ωB97M-V": 18.02, "PBE0-D3(BJ)": 17.77, "r²SCAN-D4": 17.98, "B2GP-PLYP-D3(BJ)": 17.8, "CCSD(T)": 17.75}, "agreement": "They agree on its sign, and span 0.27 eV (1% of ωB97M-V's).", "of_which_eV": {"zero-point": -0.05, "spin–orbit": 0.13}, "dissociation_energy_of_TaFCl2⁺_into_these_in_ωB97M-V_eV": 10.15}, {"dissociative attachment": "e⁻ + TaFCl2 → TaFCl⁻ + Cl", "eV": {"ωB97M-V": 3.43, "PBE0-D3(BJ)": 3.52, "r²SCAN-D4": 3.82, "B2GP-PLYP-D3(BJ)": 3.44, "CCSD(T)": 3.31}, "agreement": "They agree on its sign, and span 0.51 eV (15% of ωB97M-V's).", "of_which_eV": {"zero-point": -0.05, "spin–orbit": 0.06}, "dissociation_energy_of_TaFCl2⁻_into_these_in_ωB97M-V_eV": 4.56}, {"dissociative attachment": "e⁻ + TaFCl2 → TaFCl + Cl⁻", "eV": {"ωB97M-V": 1.44, "PBE0-D3(BJ)": 1.28, "r²SCAN-D4": 1.38, "B2GP-PLYP-D3(BJ)": 1.4, "CCSD(T)": 1.33}, "agreement": "They agree on its sign, and span 0.16 eV (11% of ωB97M-V's).", "of_which_eV": {"zero-point": -0.05, "spin–orbit": 0.14}, "dissociation_energy_of_TaFCl2⁻_into_these_in_ωB97M-V_eV": 2.58}, {"ion pair": "e⁻ + TaFCl2 → TaFCl⁺ + Cl⁻ + e⁻", "eV": {"ωB97M-V": 9.29, "PBE0-D3(BJ)": 9.19, "r²SCAN-D4": 9.23, "B2GP-PLYP-D3(BJ)": 9.27, "CCSD(T)": 9.29}, "agreement": "They agree on its sign, and span 0.10 eV (1% of ωB97M-V's).", "of_which_eV": {"zero-point": -0.03, "spin–orbit": 0.03}}]}], "notes": ["In ωB97M-V the lowest dissociative ionisation here is e⁻ + TaFCl2 → TaFCl⁺ + Cl + 2 e⁻, at 12.88 eV. It's the lowest in the other methods too.", "In ωB97M-V the lowest dissociative attachment here is e⁻ + TaFCl2 → TaFCl + Cl⁻, at 1.44 eV. It's the lowest in the other methods too."]}, "structures": [{"species": "TaFCl2", "spin": "singlet", "⟨S²⟩_in_ωB97M-V": 0.29, "spins_relaxed": ["singlet", "triplet"], "electronic_energies_of_other_low_spins_over_this_one_eV": {"triplet": {"ωB97M-V": 0.14, "PBE0-D3(BJ)": -0.01, "r²SCAN-D4": 0.06, "B2GP-PLYP-D3(BJ)": 0.08}}, "starts_relaxed": {"by the learned potential": 34, "by DFT": 10}, "in_ωB97X-D3(BJ)": {"parts": [{"part": "Ta", "count": 1, "Hirshfeld_charge_e": 0.45, "Hirshfeld_spin": 0.0}, {"part": "F", "count": 1, "distances_Å": {"Ta–F": 1.842}, "Hirshfeld_charge_e": -0.19, "Hirshfeld_spin": 0.0}, {"part": "Cl", "count": 2, "distances_Å": {"Ta–Cl": 2.258}, "Hirshfeld_charge_e": -0.13, "Hirshfeld_spin": 0.0}], "angles_degrees": {"Cl–Ta–Cl": [120], "Cl–Ta–F": [120]}, "zero_point_energy_eV": 0.114, "harmonic_wavenumbers_cm⁻¹": "89 108 123 394 419 708", "atoms_Å": "Ta 0.000 0.000 0.000; F 0.437 -1.790 0.036; Cl -2.059 0.633 -0.678; Cl 1.526 1.545 0.623"}}, {"species": "TaFCl2⁺", "spin": "doublet", "⟨S²⟩_in_ωB97M-V": 0.75, "starts_relaxed": {"by the learned potential": 20, "by DFT": 8}, "in_ωB97X-D3(BJ)": {"parts": [{"part": "Ta", "count": 1, "Hirshfeld_charge_e": 0.99, "Hirshfeld_spin": 0.99}, {"part": "F", "count": 1, "distances_Å": {"Ta–F": 1.815}, "Hirshfeld_charge_e": -0.12, "Hirshfeld_spin": 0.0}, {"part": "Cl", "count": 2, "distances_Å": {"Ta–Cl": 2.2}, "Hirshfeld_charge_e": 0.07, "Hirshfeld_spin": 0.0}], "angles_degrees": {"Cl–Ta–Cl": [119], "Cl–Ta–F": [121]}, "zero_point_energy_eV": 0.126, "harmonic_wavenumbers_cm⁻¹": "40 108 155 473 494 767", "atoms_Å": "Ta 0.000 0.000 0.000; F 0.418 -1.766 0.023; Cl -1.992 0.670 -0.653; Cl 1.471 1.513 0.624"}}, {"species": "TaFCl2⁻", "spin": "doublet", "⟨S²⟩_in_ωB97M-V": 0.76, "spins_relaxed": ["doublet", "quartet"], "electronic_energies_of_other_low_spins_over_this_one_eV": {"quartet": {"ωB97M-V": 0.25, "PBE0-D3(BJ)": 0.07, "r²SCAN-D4": 0.1, "B2GP-PLYP-D3(BJ)": 0.31}}, "starts_relaxed": {"by the learned potential": 40, "by DFT": 16}, "in_ωB97X-D3(BJ)": {"parts": [{"part": "Ta", "count": 1, "Hirshfeld_charge_e": -0.06, "Hirshfeld_spin": 0.88}, {"part": "F", "count": 1, "distances_Å": {"Ta–F": 1.882}, "Hirshfeld_charge_e": -0.27, "Hirshfeld_spin": 0.0}, {"part": "Cl", "count": 2, "distances_Å": {"Ta–Cl": 2.354}, "Hirshfeld_charge_e": -0.33, "Hirshfeld_spin": 0.06}], "angles_degrees": {"Cl–Ta–Cl": [108], "Cl–Ta–F": [124, 129]}, "zero_point_energy_eV": 0.093, "harmonic_wavenumbers_cm⁻¹": "40 63 116 317 336 632", "atoms_Å": "Ta 0.000 0.000 0.000; F 0.618 -1.770 -0.166; Cl -2.137 0.859 -0.486; Cl 1.324 1.789 0.776"}}], "notes_on_the_results": {"doubts": ["The triplet of TaFCl2 lies too close to its singlet to be sure of its spin.", "In ωB97M-V, TaFCl2 is a mixture of spins (⟨S²⟩ is 0.29, against 0.00 for a pure singlet), and no energy is corrected for that.", "The methods disagree on the spin of TaCl2: the doublet is lower in ωB97M-V, by up to 0.03 eV. The relaxed TaCl2 is taken as the quartet in every method.", "The methods disagree on the spin of TaCl2⁻: the singlet is lower in r²SCAN-D4, by up to 0.10 eV. The relaxed TaCl2⁻ is taken as the triplet in every method.", "The doublet of TaFCl lies too close to its quartet to be sure of its spin.", "The methods disagree on the spin of TaFCl⁻: the singlet is lower in r²SCAN-D4, by up to 0.11 eV. The relaxed TaFCl⁻ is taken as the triplet in every method."]}, "run_times": ["search over shapes, conformers and spins, with the learned potential OrbMol-v2, 2 runs (3 to 4 atoms): 11 to 14 s each on 4 vCPUs (AMD EPYC).", "ωB97X-D3(BJ) relaxations of a neutral species, with its vibrations, and its single points in four functionals and with spin–orbit coupling, and its ions at that structure, its Hartree–Fock orbitals and its dipole in small fields, in PySCF, 5 runs (1 to 4 atoms): 14 to 894 s each on 4 vCPUs (AMD EPYC).", "CCSD(T) in a quadruple-zeta basis, in PySCF, 6 runs (4 atoms): 286 to 1,278 s each on 16 vCPUs (AMD EPYC, Intel Xeon).", "search over the ions' shapes, conformers and spins, with the learned potential OrbMol-v2, 3 runs (3 to 4 atoms): 18 to 21 s each on 4 vCPUs (AMD EPYC).", "ωB97X-D3(BJ) relaxations of a cation, with its vibrations, and its single points in four functionals and with spin–orbit coupling, in PySCF, 5 runs (1 to 4 atoms): 10 to 596 s each on 4 vCPUs (AMD EPYC, Intel Xeon).", "ωB97X-D3(BJ) relaxations of an anion, with its vibrations, and its single points in four functionals and with spin–orbit coupling, in PySCF, 5 runs (1 to 4 atoms): 13 to 1,449 s each on 4 vCPUs (AMD EPYC).", "CCSD(T) in a quadruple-zeta basis, in PySCF, 12 runs (3 atoms): 155 to 447 s each on 8 vCPUs (AMD EPYC, Intel Xeon).", "CCSD(T) in a quadruple-zeta basis, in PySCF, 6 runs (1 atoms): 6 to 10 s each on 4 vCPUs (AMD EPYC).", "a repeat of two charges' ωB97M-V single points, for the orbital between them, in PySCF, 2 runs (4 atoms): 55 to 59 s each on 4 vCPUs (AMD EPYC)."]}